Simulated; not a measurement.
{"formula": "Ta2FePtSn2", "space_group": "I-42d", "property": "Mössbauer parameters", "of": {"nucleus": "119Sn"}, "method": {"name": "r²SCAN", "program": "dft", "known_error": "In our tests its isomer shifts missed 27 measured ones by 0.12 mm/s on average, and its splittings were typically a quarter off, and too large for tin(II)."}, "notes": ["The parameters are for atoms at rest. Velocities are for the γ ray of 23.87 keV. The splitting has the sign of eQVzz, for the excited level's tabulated quadrupole moment Q of −132 mb (Stone, IAEA, INDC(NDS)-0833, 2021).", "The isomer shift is against CaSnO₃ or SnO₂, from the density at the nucleus by a straight line that is fitted to the measured shifts of 27 sites. How well it ranks similar crystals hasn't been tested.", "Spin–orbit coupling is left out, which can move the gradients at and beside Ta, Pt and Sn. In our tests it moved some heavy elements' by next to nothing, and Bi's in Bi₂Se₃ by over half.", "Where the asymmetry is near 1, the signs and Vzz's axis say little.", "The remaining notes are on the crystal's structure and ground state.", "r²SCAN puts the magnetic metals Cr, Fe and Co too low in energy beside many of their compounds, so one that has been made can seem unstable, most of all where that element is among its competing phases.", "In an intermetallic compound, boride, carbide or silicide of a transition metal, the gap in r²SCAN can be too wide as well as too narrow."], "caution": "The crystal's structure or ground state is in some doubt; see the notes after the results.", "values": {"sites": {"Sn": {"isomer_shift_mm_per_s": 1.36, "quadrupole_splitting_mm_per_s": 0.46, "Vzz_1e21_V_per_m2": -4.86, "asymmetry": 0.93, "Vzz_axis": "at 34° to its shortest bond (to Fe)"}}}, "structure": {"cell": {"a": 6.107, "c": 12.094}, "sites": [["Ta", "8d", 0.2348, 0.25, 0.125], ["Fe", "4a", 0, 0, 0], ["Pt", "4b", 0, 0, 0.5], ["Sn", "8d", 0.7638, 0.25, 0.125]], "relaxed_in": "r²SCAN", "starting_structure": "a calculated one from the Open Quantum Materials Database"}, "ground_state": {"method": "r²SCAN", "program": "dft", "energy_above_hull_meV_per_atom": 9, "magnetic_order": "none"}, "notes_on_the_results": {"notes": ["By Löwdin's projections, Sn's valence shell holds 1.33 s and 3.13 p electrons, of which the p orbital along the axis of Vzz holds 1.05 electrons, and the two across it 1.04 each on average. These counts move charge from anions to cations, so they compare only between sites with like neighbours, and to about 0.03 electron. In our tests an imbalance of under 0.2 electron followed the gradient poorly. In a few test crystals an s electron was worth about +3.6 mm/s of shift, and a p electron −0.4.", "The remaining notes are on the crystal's structure and ground state.", "The crystal lies 9 meV per atom above another structure of this formula, one from our own calculations in space group R3m."]}, "run_times": {"this_property": ["r²SCAN single point with electric field gradients (12 atoms, 200 k-points): 24 s on 4 vCPUs (AMD EPYC).", "r²SCAN single point (12 atoms, 200 k-points): 27 s on 4 vCPUs (AMD EPYC).", "Together these used 3.4 vCPU-minutes."]}}